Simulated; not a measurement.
{"formula": "BiInS", "space_group": "C2/m", "property": "vacancy", "of": {"defect": "S vacancy", "charge": 0}, "method": {"name": "r²SCAN+rVV10 supercell, relaxed in a fixed cell", "program": "dft", "known_error": "In 25 pure metals the vacancy's energy was 0.3 eV from the measured one on average and up to 1.1 eV off, and five vacancies other than O's in compounds with a gap were 0.2 to 1.1 eV too low; no alloy or metallic compound was checked, and of magnetic compounds only two oxides, whose O vacancies were 0.3 and 0.9 eV too high."}, "notes": ["It is in a supercell of 60 atoms that repeats every 12.5 Å.", "In the compound the chemical potential of S is at most its element's, and wherever it is lower, the vacancy costs less by as much.", "Only the neutral defect was calculated, though in a crystal with a gap a charged one may cost less.", "The values leave out spin–orbit coupling.", "The remaining notes are on the crystal's structure and ground state.", "The ground state's two gaps alone don't show whether spin–orbit coupling has inverted the bands.", "Without spin–orbit coupling, the gap in r²SCAN+rVV10 of a compound of Pb, Bi or Po can be far wider than the real one, as it is in PbTe and Bi₂Te₃.", "With spin–orbit coupling a gap in r²SCAN+rVV10 is usually too narrow, unless the bands are inverted, so it needn't be nearer the real one than the gap without."], "caution": "The crystal's structure or ground state is in some doubt; see the notes after the results.", "structure": {"cell": {"a": 12.484, "b": 4.084, "c": 7.803, "beta": 115.59}, "sites": [["Bi", "4i", 0.1512, 0, 0.4435], ["In", "4i", 0.1706, 0, 0.0924], ["S", "4i", 0.3873, 0, 0.1292]], "relaxed_in": "r²SCAN+rVV10", "starting_structure": "a calculated one from the Alexandria database"}, "values": {"formation_energy_with_its_atom_put_in_its_element_eV": 2.57, "the_same_with_no_atom_moved_eV": 2.99, "element_as": "orthorhombic S₈ (space group Fddd)", "change_of_net_moment_muB": 0.0}, "ground_state": {"method": "r²SCAN+rVV10", "program": "dft", "energy_above_hull_meV_per_atom": 50, "magnetic_order": "none"}, "notes_on_the_results": {"notes": ["Relaxing moves the nearest atoms: 3 In by 0.21 to 0.32 Å inwards. The distances that shorten by 0.4 Å or more, to under 3.6 Å, are 2 In–In from 3.56 to 3.09 Å.", "The crystal's gap in r²SCAN+rVV10 is 0.74 eV, and the vacancy leaves no level deep in it, and no free electrons or holes. Its filled levels lie in the valence band or near it, so any electrons that it frees lie that low, which doesn't rule out a deep donor.", "A learned potential (PET-OMat) gave DFT its first guess, and found no other low minimum by pushing the atoms around this vacancy. From the undistorted crystal, DFT reached the same energy.", "The remaining notes are on the crystal's structure and ground state.", "The crystal lies 50 meV per atom above another structure of this formula, one built by analogy with a form of BiInTe, in space group Pnma."]}, "run_times": {"this_property": ["The learned potential PET-OMat, relaxations of a supercell with a vacancy (59 atoms, 1 defect position): 40 s on 16 vCPUs (AMD EPYC).", "r²SCAN+rVV10 relaxation in a fixed cell, 3 runs (9 k-points): from 39 s (60 atoms, 5 steps) to 55 s (59 atoms, 7 steps) on 16 vCPUs (AMD EPYC), summing to 2.5 min.", "r²SCAN+rVV10 single point, 7 runs: from 37 s (59 atoms, 9 k-points) to 66 s (60 atoms, 3×3×3 k-mesh) on 16 vCPUs (AMD EPYC), summing to 6.3 min.", "r²SCAN+rVV10 single point, 2 runs (6 atoms): 9 s (90 k-points) and 14 s (270 k-points) on 4 vCPUs (AMD EPYC).", "Together these used 2.5 vCPU-hours.", "Its runs, timed or not, include those on the perfect crystal, but not any shared ones behind its element's energy."]}}